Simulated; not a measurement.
{"formula": "ScOs2", "space_group": "P6_3/mmc", "property": "relaxed structure and ground state", "method": {"name": "PBE", "program": "dft", "in_general": "The crystal is relaxed with density functional theory in a plane-wave PAW code, using PBE, a GGA functional, with spin. DFT starts from a learned potential's guess (PET-MAD or PET-OMat) where that lies near the starting structure, and from the starting structure too where the guess goes far. A few collinear magnetic orders are tried wherever a moment survives, and the relaxation keeps the starting symmetry unless such an order lowers it. All this is at 0 K, for perfectly ordered crystals, without zero-point energy, spin–orbit coupling, a Hubbard U or long-range dispersion forces."}, "values": {"volume_Å3_per_atom": 16.76, "density_g_per_cm3": 14.05, "formation_energy_eV_per_atom": -0.377, "band_gap_eV": 0.0, "magnetic_order": "none"}, "structure": {"cell": {"a": 5.213, "c": 8.544}, "sites": [["Sc", "4f", "1/3", "2/3", 0.0671], ["Os", "2a", 0, 0, 0], ["Os", "6h", 0.8266, 0.6532, 0.25]], "relaxed_in": "PBE", "starting_structure": "a calculated one from the Materials Project", "before_relaxation": {"space_group": "P6_3/mmc", "cell": {"a": 5.177, "c": 8.597}, "sites": [["Sc", "4f", "1/3", "2/3", 0.067], ["Os", "2a", 0, 0, 0], ["Os", "6h", 0.8272, 0.6544, 0.25]]}}, "notes_on_the_results": {"notes": ["Relaxed ScOs₂: space group P6_3/mmc, 12 atoms in the primitive cell, 16.76 Å³ per atom, 14.05 g/cm³", "Neighbours: Sc has 12 Os (6 at 3.04, 3 at 3.06 and 3 at 3.07 Å) and 4 Sc (1 at 3.13 and 3 at 3.22 Å). Os1 has 6 Os at 2.65 Å and 6 Sc at 3.06 Å [icosahedron]. Os2 has 6 Os (2 at 2.50, 2 at 2.65 and 2 at 2.71 Å) and 6 Sc (4 at 3.04 and 2 at 3.07 Å) [icosahedron].", "Formation energy: −0.377 eV per atom, from hcp Sc (space group P6_3/mmc) and hcp Os (space group P6_3/mmc).", "Magnetism: no moments. No lower state came from starting with parallel or opposed spins.", "Band gap (PBE): none, so it is a metal. The density of states at the Fermi level, averaged over about 0.1 eV, is 0.96 per eV per atom."]}, "run_times": {"this_calculation": ["PBE single point, 16 runs (12 atoms): from 5 s (196 k-points, light settings) to 26 s (196 k-points, spin-polarised, light settings) on 4 vCPUs (AMD EPYC), summing to 3.1 min.", "PBE single point, 2 runs (24 atoms, 96 k-points, spin-polarised, light settings): 18 s each on 16 vCPUs (AMD EPYC).", "PBE relaxation (12 atoms, 245 k-points, 6 steps): 9 s on 4 vCPUs (AMD EPYC).", "PBE single point with band energies (12 atoms, 320 k-points, bands at 125 k-points): 16 s on 4 vCPUs (AMD EPYC).", "Together these used 24 vCPU-minutes."]}}